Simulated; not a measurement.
{"formula": "Au3SbS3", "space_group": "R3c", "property": "Seebeck coefficient against doping and temperature", "of": {"carriers": "electrons"}, "method": {"name": "Boltzmann equation at a constant relaxation time, on r²SCAN's bands with spin–orbit coupling", "program": "The DFT code and BoltzTraP2 26.3.1", "known_error": "In our only tests with gaps over 1 eV in r²SCAN, on three oxides and TiCoSb, whose gaps reach 2.2 eV, it fell short of all 14 measured coefficients, typically by a third."}, "notes": ["BoltzTraP2 interpolated the bands from 158 k-points that symmetry leaves distinct, and misses further points near the edges by about 3 meV.", "Each mass is that of one parabolic band with as many electrons and the same conductivity or Seebeck coefficient.", "The values without an axis are for grains of all orientations side by side.", "While one sign of carrier conducts, the coefficient depends on how the relaxation time changes with energy, and not on its length. The second set of values has scattering in proportion to the density of states, which in doped crystals missed measurements by more, nearly always falling short, and sometimes had the wrong sign.", "The highest power factor is sought among the dopings of 10¹⁷ to 10²¹ per cm³ that give the coefficient the carriers' own sign, and leave the Fermi level within 0.5 eV of the gap.", "Doping only moves the Fermi level in the static crystal's bands, which is crude at 10²¹ per cm³. Phonon drag and polarons are left out, and whether the crystal can be so doped or so heated isn't calculated.", "The remaining notes are on the crystal's structure and ground state.", "The gap in r²SCAN is typically 20 to 30% too narrow, by our tests."], "caution": "The crystal's structure or ground state is in some doubt; see the notes after the results.", "structure": {"cell": {"a": 10.952, "c": 9.267}, "sites": [["Au", "18b", 0.0628, 0.281, 0], ["Sb", "6a", 0, 0, 0.3147], ["S", "18b", 0.2102, 0.4445, 0.831]], "relaxed_in": "r²SCAN", "starting_structure": "a guess, made by putting other elements into another crystal's structure, and relaxing or resizing it with learned potentials"}, "values": {"net_doping_per_cm3": [1e+18, 1e+19, 1e+20, 1e+21], "seebeck_coefficient_microvolt_per_K": {"300 K": [-538, -343, -161, -36], "600 K": [-626, -428, -235, -74], "900 K": [-676, -478, -283, -107]}, "seebeck_coefficient_with_scattering_by_density_of_states_microvolt_per_K": {"300 K": [-467, -275, -119, 13], "600 K": [-570, -372, -184, -11], "900 K": [-618, -420, -225, -41]}, "seebeck_coefficient_by_axis_microvolt_per_K": {"a": {"300 K": [-536, -340, -159, -30], "600 K": [-621, -423, -229, -60], "900 K": [-665, -467, -271, -89]}, "c": {"300 K": [-544, -348, -166, -47], "600 K": [-636, -438, -245, -94], "900 K": [-694, -496, -301, -132]}}, "conductivity_over_relaxation_time_1e18_per_ohm_m_s": {"300 K": [0.053, 0.52, 5.1, 38], "600 K": [0.047, 0.47, 4.5, 33], "900 K": [0.039, 0.39, 3.7, 28]}, "conductivity_over_relaxation_time_by_axis_1e18_per_ohm_m_s": {"a": {"300 K": [0.052, 0.52, 5.0, 35], "600 K": [0.045, 0.45, 4.3, 30], "900 K": [0.036, 0.36, 3.4, 24]}, "c": {"300 K": [0.053, 0.53, 5.3, 44], "600 K": [0.05, 0.5, 4.9, 41], "900 K": [0.044, 0.44, 4.3, 36]}}, "undoped_seebeck_coefficient_microvolt_per_K": {"900 K": -536}, "undoped_seebeck_coefficient_with_scattering_by_density_of_states_microvolt_per_K": {"900 K": -387}, "undoped_seebeck_coefficient_by_axis_microvolt_per_K": {"a": {"900 K": -502}, "c": {"900 K": -594}}, "undoped_conductivity_over_relaxation_time_1e18_per_ohm_m_s": {"900 K": 0.0012}, "undoped_conductivity_over_relaxation_time_by_axis_1e18_per_ohm_m_s": {"a": {"900 K": 0.0011}, "c": {"900 K": 0.0013}}, "undoped_carriers_of_each_sign_per_cm3": {"900 K": 2.4e+16}, "fermi_level_above_the_conduction_band_bottom_eV": {"300 K": [-0.09, -0.03, 0.04, 0.23], "600 K": [-0.25, -0.13, 0.0, 0.21], "900 K": [-0.43, -0.25, -0.07, 0.17]}, "conductivity_mass_in_electron_masses": {"300 K": [0.53, 0.54, 0.56, 0.75], "600 K": [0.6, 0.61, 0.62, 0.85], "900 K": [0.73, 0.73, 0.75, 1.0]}, "seebeck_mass_in_electron_masses": {"300 K": [1.4, 1.4, 1.5, 1.2], "600 K": [1.4, 1.4, 1.4, 1.3], "900 K": [1.4, 1.4, 1.4, 1.3]}, "highest_power_factor_over_relaxation_time_1e10_W_per_m_K2_s": {"300 K": 13, "600 K": 29, "900 K": 40}, "doping_at_that_power_factor_per_cm3": {"300 K": 1e+20, "600 K": 3e+20, "900 K": 4e+20}, "seebeck_coefficient_at_that_power_factor_microvolt_per_K": {"300 K": -142, "600 K": -163, "900 K": -175}, "gap_of_these_bands_eV": 1.44}, "ground_state": {"method": "r²SCAN", "program": "dft", "energy_above_hull_meV_per_atom": 3, "magnetic_order": "none"}, "notes_on_the_results": {"notes": ["The bands have a gap of 1.44 eV, against a gap of 1.54 eV without spin–orbit coupling.", "Within 0.3 eV of their bottom, the conduction bands have minima at a point near k = (0.42, 0, 0.12) (6 valleys, in one spin–orbit branch), at a point near k = (0.43, 0, 0.13) (6 valleys, in one spin–orbit branch, 0.04 eV higher), at the zone-boundary point k = (0.5, 0.5, 0) (3 valleys, 0.22 eV higher) and at a point near k = (0.02, 0, 0.47) (2 valleys, 0.25 eV higher). Here k is in the reciprocal axes of the conventional cell. Valleys with a barrier of under 15 meV between them count as one. Where the coupling parts the spins, a valley that is named for a point may lie beside it.", "The undoped values hang on the gap, and the coefficient above all on the assumption that electrons and holes have the same relaxation time. At 900 K they hold only for a perfect crystal, since a real one's defects can outnumber so few carriers. At 300 and 600 K the gap is too wide for the sums to give them.", "The remaining notes are on the crystal's structure and ground state.", "Learned potentials relaxed some other structures of this formula and put them higher, and DFT didn't calculate them, so one may still be lower."]}, "run_times": {"this_property": ["r²SCAN+SOC single point with band energies, 3 runs (14 atoms, 54 k-points): from 28 s (bands at 24 k-points) to 64 s (bands at 86 k-points) on 16 vCPUs (AMD EPYC), summing to 2.4 min.", "BoltzTraP2, band interpolation and Boltzmann transport (14 atoms, 26 bands, 158 irreducible k-points): 5 s on 4 vCPUs (Intel Xeon).", "BoltzTraP2, band interpolation and search for valleys (14 atoms, 26 bands, 158 irreducible k-points): 2 s on 4 vCPUs (Intel Xeon).", "Together these used 39 vCPU-minutes."]}}